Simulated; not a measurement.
{"formula": "Mg5Co", "space_group": "C2/m", "property": "relaxed structure and formation energy", "method": {"name": "r²SCAN", "program": "dft", "known_error": "On magnetic metals in our tests, it missed measured formation enthalpies by 0.08 eV per atom and volumes by 2% on average. Its competing phases and elements may have used any of our builds. Put on one zero, their energies agreed within 0.13 meV per atom in nine of ten, but about one magnetic run in fifty ended in another state."}, "notes": ["A learned potential took the relaxation's first steps, and DFT finished it. No distortion of lower symmetry was looked for, except any that an order of spins or orbitals brings, so the crystal may be unstable against one.", "The hull is built from a list of measured and predicted phases of these elements, in the same method. Most of those were relaxed by a learned potential and then loosely by DFT, which in a few left the potential's cell as it was.", "In our tests the cohesive energies of 22 transition metals missed by 0.4 eV per atom on average, and a compound carries its elements' errors in proportion.", "The states at the Fermi level are averaged over about 0.1 eV.", "A label such as Mg1 counts that element's sites, in the structure's order.", "The formation energy is relative to hcp Mg and ferromagnetic fcc Co (lower in r²SCAN than its usual form).", "r²SCAN puts the magnetic metals Cr, Fe and Co too low in energy beside many of their compounds, so one that has been made can seem unstable, most of all where that element is among its competing phases. In our tests, the formation energies of CoSb, Co₂P, Zr₂Co, HfCo₂, FeGe, FeSi and Cr₃Si lay about 0.1 to 0.2 eV per atom above measured ones, but those of Pt's alloys with Cr or Fe (CrPt₃, FePt, FePt₃ and Fe₃Pt) lay about as far below.", "r²SCAN can give a metal moments that are too large, or that the real one lacks, and can choose the wrong order."], "structure": {"cell": {"a": 10.754, "b": 3.287, "c": 7.105, "beta": 109.74}, "sites": [["Mg", "2a", 0, 0, 0], ["Mg", "4i", 0.3374, 0, 0.2019], ["Mg", "4i", 0.3558, 0, 0.6425], ["Co", "2c", 0, 0, 0.5]], "relaxed_in": "r²SCAN", "before_relaxation": {"source": "a calculated one from the Alexandria database", "space_group": "C2/m", "cell": {"a": 10.637, "b": 3.169, "c": 7.467, "beta": 111.56}, "sites": [["Mg", "2a", 0, 0, 0], ["Mg", "4i", 0.3358, 0, 0.2123], ["Mg", "4i", 0.362, 0, 0.6358], ["Co", "2c", 0, 0, 0.5]]}}, "values": {"formation_energy_eV_per_atom": 0.088, "energy_above_hull_meV_per_atom": 88, "cohesive_energy_eV_per_atom": 2.12, "band_gap_eV": 0.0, "states_at_fermi_level_per_eV_per_atom": 0.39, "unenhanced_sommerfeld_coefficient_mJ_per_K2_per_mol_of_atoms": 0.91, "density_g_per_cm3": 2.54, "volume_Å3_per_atom": 19.7, "magnetic_order": "antiferromagnetic", "kind_of_order_is_decided_in_this_method": true, "net_moment_μB_per_formula_unit": 0.0, "dimensions_of_bonding": 3, "is_polar": false, "nearest_neighbours_Å": {"Mg–Co": 2.68, "Mg–Mg": 2.98}, "neighbours": {"Mg1": "12 Mg at 2.98 to 3.42 Å", "Mg2": "2 Co at 2.78 Å (72° apart) and 11 Mg at 3.07 to 3.42 Å", "Mg3": "2 Co at 2.68 Å (76° apart) and 10 Mg at 2.98 to 3.29 Å", "Co": "8 Mg (4 at 2.68 and 4 at 2.78 Å) [cube]"}, "shortest_distances_of_other_pairs_Å": {"Co–Co": 3.29}, "lowest_mixture_of_other_formulas": [{"formula": "Mg", "share_of_atoms": 0.833}, {"formula": "Co", "share_of_atoms": 0.167}], "energy_above_that_mixture_meV_per_atom": 88}, "notes_on_the_results": {"notes": ["Another structure of this formula, one built by analogy with a form of CoBe₅, in space group F-43m, lies 320 meV per atom above the crystal."]}, "run_times": {"relaxation_and_ground_state": ["The learned potential PET-OMat, first guess at the structure, which DFT may not use (6 atoms): 13 s on 4 vCPUs (AMD EPYC).", "r²SCAN single point, 3 runs (6 atoms): from 5 s (432 k-points, light settings) to 13 s (108 k-points, spin-polarised) on 4 vCPUs (AMD EPYC), summing to 27 s.", "r²SCAN single point, 16 runs (spin-polarised): from 5 s (6 atoms, 480 k-points, light settings) to 59 s (24 atoms, 120 k-points, light settings) on 16 vCPUs, summing to 6.2 min.", "r²SCAN relaxation, 4 runs (spin-polarised): from 17 s (6 atoms, 400 k-points, 5 steps) to 50 s (12 atoms, 175 k-points, 5 steps) on 16 vCPUs, summing to 2.1 min.", "r²SCAN single point with band energies (12 atoms, 432 k-points, bands at 514 k-points, spin-polarised): 72 s on 16 vCPUs (Intel Xeon).", "Together these used 2.6 vCPU-hours."]}}